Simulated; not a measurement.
{"formula": "CuAl2Se3I", "space_group": "Cm", "property": "band gap", "method": {"name": "HSE06, without phonons or spin–orbit coupling, but for the values that name the coupling", "program": "dft", "known_error": "In our tests on 80 compounds of Cu or Ag, HSE06 missed the measured gap by 0.35 eV on average, and was usually too narrow."}, "notes": ["The change that spin–orbit coupling makes to the gap is from HSE06 made self-consistent with it.", "Coordinates of k are in the reciprocal axes of the conventional cell.", "The remaining notes are on the crystal's structure and ground state.", "r²SCAN binds monovalent Cu in halides too weakly against divalent Cu and the metal, by 0.3 to 0.5 eV for each Cu atom in our tests against measurement. So it makes the real CuCl, CuBr and CuI unstable, and halides with less Cu too stable."], "values": {"band_gap_eV": 2.39, "gap_type": "indirect", "valence_top_at": "zone-boundary point k = (1, 0, 0)", "conduction_bottom_at": "Γ", "least_direct_gap_eV": 2.44, "least_direct_gap_at": "Γ", "band_gap_with_spin_orbit_eV": 2.38, "least_direct_gap_with_spin_orbit_eV": 2.41}, "structure": {"cell": {"a": 13.094, "b": 3.881, "c": 6.955, "beta": 99.37}, "sites": [["Cu", "2a", 0, 0, 0], ["Al", "2a", 0.2611, 0, 0.7373], ["Al", "2a", 0.5081, 0, 0.4961], ["Se", "2a", 0.4456, 0, 0.8045], ["Se", "2a", 0.6977, 0, 0.5432], ["Se", "2a", 0.9467, 0, 0.3136], ["I", "2a", 0.2029, 0, 0.0661]], "relaxed_in": "r²SCAN+rVV10", "starting_structure": "a calculated one, made by putting other elements into a structure from the Materials Project or the Crystallography Open Database and relaxing it with the learned potential PET-OMat"}, "ground_state": {"method": "r²SCAN+rVV10", "program": "dft", "energy_above_hull_meV_per_atom": 28, "band_gap_eV": 1.63, "band_gap_with_spin_orbit_eV": 1.62, "magnetic_order": "none"}, "run_times": {"this_property": ["HSE06 single point with band energies, 2 runs (7 atoms): 14 s (64 k-points, bands at 2 k-points) and 24 s (30 k-points, bands at 1 k-point) on 16 vCPUs (Intel Xeon).", "HSE06+SOC single point with band energies (7 atoms, 30 k-points, bands at 1 k-point): 73 s on 16 vCPUs (Intel Xeon).", "Together these used 30 vCPU-minutes."]}}